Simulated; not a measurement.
{"material": "amorphous SiO₂/largely crystalline HfO₂ with an oxide layer of 75% B and 25% Zr", "family": "dipole layers between amorphous silica and largely crystalline hafnia", "design": {"dopant": "B", "codopant": "Zr", "share": 25}, "added_cations_1e14_per_cm2": {"B": 5.44, "Zr": 1.81}, "method": "Learned potentials made this structure. NEP89 quenched the two films, and PET-MAD relaxed them, and then, with every mass set to 25 u, melted the middle of the stack at 5000 K, held it at 3200 K for 4.5 ps, cooled it to 1400 K in 9 ps and then to 100 K, and relaxed it. r²SCAN at 500 eV (PAW, Γ point, dipole correction) then relaxed it for up to 12 steps, towards 0.12 eV/Å. Atoms tagged 0 stayed where the potentials put them, and those tagged 2 moved as one body. The undoped stacks' and crystalline oxides' values were calculated beforehand in the DFT code, with the same PAW files. A threshold shift is the vacuum step of a blank, which is the same stack with a layer of HfO₂, less this stack's.", "check_against_measurements": "This method missed its check: for six elements, differences between mean shifts were 0.32 V off, where 0.25 was allowed and predicting no change gives 0.44. That supports a large change's direction, and not its size. The other quantities are unchecked. No measured shift was compared for B. No measured shift was compared for Zr.", "limits": "There is no silicon channel, gate metal or fixed charge, and the layer was put at the interface by hand. The potentials have no explicit long-range electrostatics. PET-MAD's energies favour large dipoles more than r²SCAN's do, so it probably exaggerates differences between layers. The slab's free faces can set its gap. The melt's height is fixed by an assumed volume for each oxide, which the added thickness mostly repeats.", "note": "This is one small glass. Its step scatters from glass to glass by 0.6 to 1.2 V, depending on the layer, so only the mean of many is a prediction. A state's shares are as the DFT code divides it among the atoms, and another division would give other shares.", "zero_of_the_shifts": "The blank only adds HfO₂ to HfO₂, which should shift nothing, yet its vacuum step lies 0.26 ± 0.05 V from that of the stack with no layer, for an unknown cause. So the zero of these shifts is unsure by about that much, and those from the blank were mostly more negative than the measured ones. This layer's mean shift is negative from the blank and positive from the stack with no layer, so the calculation doesn't show which way it moves a threshold.", "threshold_shift_of_all_cells_V": {"mean": -0.006, "standard_error": 0.083, "cells": 126, "mean_from_the_stack_with_no_layer": 0.252}, "r2SCAN": {"vacuum_step_hafnia_less_silica_eV": -1.6, "slab_gap_eV": 4.423, "highest_filled_state_shares": {"O": 0.94, "Si": 0.0, "Hf": 0.05, "Zr": 0.0, "B": 0.01}, "lowest_empty_state_shares": {"O": 0.39, "Si": 0.0, "Hf": 0.6, "Zr": 0.0, "B": 0.0}, "threshold_shift_V": 0.172, "largest_force_left_eV_per_angstrom": 0.094, "dopants": {"B": {"effective_coordination_number": 3.09, "oxygen_bond_angstrom": 1.388, "share_of_its_oxygens_on_Si": 0.21, "share_of_its_oxygens_on_Hf": 0.63}, "Zr": {"effective_coordination_number": 4.62, "oxygen_bond_angstrom": 2.048, "share_of_its_oxygens_on_Si": 0.2, "share_of_its_oxygens_on_Hf": 0.5}}, "Si_O_Si_bridges": 44, "oxygens_on_one_Si": 8, "O_O_bonds": 0}, "structure_from_the_learned_potentials": {"cell_angstrom": [10.5, 10.5, 29.0], "elements": "O Si Si Si O O O Si O O O Si Si O Si O Si Si Si O Si O O Si O O O Si Si O O O O O Si O O Si O O Si O O O O Si O O Si O O O O Si O Si O O O Si Si O O Si O O O O O O O O O O O O O O O Hf O O O Hf O O O Hf O O Hf O Hf O O O O Hf O O O Hf O O Hf O O Hf Hf Hf O O O Hf O Hf O O O O O Hf Hf Hf Hf O O O Hf Hf O O Hf O O O Hf Hf Hf O Hf O O O O O O O O Zr B O O O O O Zr O O B O B B B B", "tags": "001111000001101110010001101001100011101001111100110101001111100011011110122121111112121212212111211222211221211221212212121221111222122211212221111111111111111111111", "positions_angstrom": [[3.377, 3.662, 5.937], [4.443, 4.417, 6.921], [6.944, 6.366, 9.146], [2.685, 3.336, 11.907], [7.733, 6.818, 12.82], [2.112, 7.61, 12.214], [4.053, 10.207, 8.386], [3.452, 9.07, 7.383], [10.32, 10.194, 5.751], [0.429, 7.787, 7.034], [9.6, 4.135, 7.249], [1.941, 0.454, 11.07], [4.617, 10.369, 9.876], [0.727, 4.237, 5.294], [5.87, 3.814, 13.598], [4.987, 5.168, 13.366], [0.867, 8.252, 11.4], [1.226, 7.245, 8.382], [0.24, 4.218, 8.367], [9.791, 7.976, 15.958], [5.361, 7.169, 6.866], [0.87, 9.965, 8.206], [9.397, 2.346, 5.26], [8.406, 7.684, 11.603], [0.971, 1.19, 9.95], [4.699, 8.564, 6.479], [7.434, 1.215, 11.142], [9.644, 3.925, 5.662], [10.428, 0.563, 8.881], [3.239, 9.997, 10.707], [9.006, 10.445, 9.504], [4.219, 6.012, 6.798], [7.773, 5.666, 7.893], [6.551, 6.678, 5.874], [10.282, 3.855, 11.308], [3.855, 3.922, 10.943], [10.046, 3.705, 9.717], [0.819, 9.331, 6.706], [6.281, 3.254, 9.984], [2.749, 7.837, 8.221], [1.814, 3.294, 6.14], [8.006, 7.054, 10.148], [9.853, 2.625, 12.245], [3.085, 3.777, 13.404], [7.485, 4.173, 13.431], [2.475, 7.552, 13.792], [6.019, 4.172, 6.528], [0.948, 5.666, 8.479], [7.665, 10.277, 10.451], [6.178, 9.806, 9.86], [9.992, 1.498, 7.628], [9.97, 7.703, 11.977], [1.41, 1.772, 5.73], [4.965, 4.207, 9.817], [2.364, 9.515, 6.255], [7.235, 5.285, 6.384], [8.021, 0.126, 16.464], [1.357, 4.155, 11.476], [0.812, 7.832, 9.842], [6.102, 2.097, 11.078], [8.506, 5.448, 13.165], [4.112, 3.984, 8.446], [5.928, 7.349, 8.393], [10.37, 1.303, 6.046], [5.792, 5.586, 10.003], [9.436, 5.309, 14.479], [1.483, 3.366, 7.738], [7.925, 9.209, 11.623], [2.448, 1.733, 11.927], [5.71, 2.601, 12.551], [9.358, 5.088, 11.829], [8.346, 4.826, 5.267], [7.312, 5.305, 16.206], [3.42, 5.266, 21.922], [10.419, 0.015, 21.919], [8.665, 1.476, 20.112], [6.919, 7.794, 21.732], [2.299, 4.231, 16.302], [1.684, 3.735, 19.125], [3.424, 7.497, 19.477], [5.349, 6.458, 20.038], [0.641, 2.934, 15.049], [7.012, 1.905, 18.161], [10.42, 3.792, 23.308], [5.488, 6.862, 16.343], [8.668, 2.498, 23.68], [0.11, 6.548, 18.034], [1.669, 1.129, 22.202], [1.179, 7.97, 14.658], [5.168, 7.751, 23.688], [3.42, 3.791, 23.305], [4.842, 8.772, 18.862], [5.171, 1.128, 22.202], [5.013, 3.92, 20.177], [1.671, 6.441, 20.068], [7.08, 9.775, 19.049], [3.418, 2.54, 21.719], [10.425, 2.784, 19.628], [5.119, 1.299, 20.112], [1.673, 4.939, 23.739], [3.419, 0.013, 21.916], [8.669, 6.384, 22.219], [1.669, 2.498, 23.673], [9.946, 9.484, 18.855], [4.169, 8.303, 16.267], [8.67, 10.195, 23.736], [10.42, 5.268, 21.927], [6.882, 7.837, 19.488], [10.418, 9.048, 23.315], [5.293, 0.335, 18.242], [2.818, 7.319, 17.48], [5.169, 2.497, 23.674], [10.412, 2.544, 21.721], [6.256, 3.371, 16.786], [5.17, 4.938, 23.738], [1.359, 10.462, 18.326], [10.41, 7.795, 21.733], [8.667, 7.752, 23.694], [10.389, 1.49, 18.051], [6.918, 2.542, 21.72], [1.129, 9.484, 16.544], [8.669, 1.131, 22.205], [7.042, 3.148, 19.782], [5.172, 6.38, 22.216], [6.921, 3.79, 23.307], [5.049, 10.01, 16.474], [0.927, 9.856, 11.7], [3.7, 8.424, 14.367], [8.612, 0.388, 18.335], [3.42, 9.047, 23.311], [6.921, 5.267, 21.924], [1.671, 10.194, 23.733], [0.055, 7.738, 19.633], [5.168, 10.193, 23.734], [1.667, 7.752, 23.686], [8.671, 4.94, 23.74], [1.857, 5.362, 17.893], [3.47, 2.48, 19.496], [6.92, 9.046, 23.314], [1.587, 1.369, 20.086], [1.67, 6.381, 22.216], [6.92, 0.013, 21.919], [3.417, 7.791, 21.731], [8.646, 7.048, 20.082], [3.237, 0.642, 18.332], [1.858, 8.91, 19.509], [4.822, 1.341, 10.463], [8.931, 0.893, 14.393], [0.076, 4.495, 16.77], [9.302, 6.141, 16.453], [1.042, 3.836, 15.967], [6.217, 4.699, 18.438], [5.438, 3.295, 15.042], [4.669, 2.547, 17.759], [7.921, 2.454, 15.766], [7.501, 7.122, 17.63], [9.399, 2.788, 14.165], [2.847, 6.004, 14.093], [8.813, 3.986, 19.528], [5.049, 5.027, 19.279], [3.799, 5.383, 18.695], [8.233, 1.075, 15.548], [0.537, 8.534, 15.743], [6.679, 6.418, 16.751], [3.639, 5.009, 13.644]]}, "structure_after_r2SCAN": {"cell_angstrom": [10.5, 10.5, 29.0], "elements": "O Si Si Si O O O Si O O O Si Si O Si O Si Si Si O Si O O Si O O O Si Si O O O O O Si O O Si O O Si O O O O Si O O Si O O O O Si O Si O O O Si Si O O Si O O O O O O O O O O O O O O O Hf O O O Hf O O O Hf O O Hf O Hf O O O O Hf O O O Hf O O Hf O O Hf Hf Hf O O O Hf O Hf O O O O O Hf Hf Hf Hf O O O Hf Hf O O Hf O O O Hf Hf Hf O Hf O O O O O O O O Zr B O O O O O Zr O O B O B B B B", "tags": "001111000001101110010001101001100011101001111100110101001111100011011110122121111112121212212111211222211221211221212212121221111222122211212221111111111111111111111", "positions_angstrom": [[3.377, 3.662, 5.937], [4.443, 4.417, 6.921], [6.928, 6.338, 9.15], [2.738, 3.196, 11.937], [7.815, 6.699, 12.893], [2.154, 7.532, 12.276], [4.053, 10.207, 8.386], [3.452, 9.07, 7.383], [10.32, 10.194, 5.751], [0.429, 7.787, 7.034], [9.6, 4.135, 7.249], [1.951, 0.356, 11.06], [4.633, 10.314, 9.879], [0.727, 4.237, 5.294], [5.959, 3.642, 13.754], [5.03, 4.988, 13.673], [0.91, 8.166, 11.44], [1.226, 7.245, 8.382], [0.24, 4.218, 8.367], [10.045, 7.556, 16.264], [5.361, 7.169, 6.866], [0.87, 9.965, 8.206], [9.397, 2.346, 5.26], [8.437, 7.575, 11.645], [0.978, 1.14, 9.972], [4.699, 8.564, 6.479], [7.436, 1.131, 11.176], [9.644, 3.925, 5.662], [10.428, 0.563, 8.881], [3.252, 9.903, 10.69], [9.013, 10.42, 9.503], [4.219, 6.012, 6.798], [7.773, 5.666, 7.893], [6.551, 6.678, 5.874], [10.326, 3.752, 11.346], [3.871, 3.848, 10.964], [10.097, 3.695, 9.744], [0.819, 9.331, 6.706], [6.273, 3.184, 9.98], [2.749, 7.837, 8.221], [1.814, 3.294, 6.14], [7.997, 6.942, 10.2], [9.844, 2.483, 12.215], [3.221, 3.519, 13.434], [7.564, 4.053, 13.566], [2.503, 7.306, 13.844], [6.019, 4.172, 6.528], [0.948, 5.666, 8.479], [7.683, 10.204, 10.46], [6.192, 9.749, 9.862], [9.992, 1.498, 7.628], [10.008, 7.598, 11.989], [1.41, 1.772, 5.73], [4.964, 4.152, 9.823], [2.364, 9.515, 6.255], [7.235, 5.285, 6.384], [8.502, -0.288, 16.524], [1.396, 4.021, 11.576], [0.852, 7.801, 9.866], [6.121, 2.04, 11.098], [8.588, 5.329, 13.277], [4.112, 3.984, 8.446], [5.928, 7.349, 8.393], [10.37, 1.303, 6.046], [5.775, 5.539, 9.984], [9.534, 5.174, 14.582], [1.483, 3.366, 7.738], [7.956, 9.108, 11.612], [2.487, 1.602, 11.929], [5.778, 2.567, 12.571], [9.424, 4.966, 11.934], [8.346, 4.826, 5.267], [7.529, 4.765, 16.388], [3.671, 4.67, 22.112], [10.67, -0.581, 22.109], [8.9, 0.862, 20.28], [7.17, 7.197, 21.922], [2.514, 3.814, 16.328], [1.904, 3.143, 19.22], [3.663, 6.9, 19.664], [5.597, 5.843, 20.215], [0.828, 2.777, 14.85], [7.253, 1.298, 18.275], [10.671, 3.196, 23.498], [5.681, 6.308, 16.537], [8.919, 1.902, 23.869], [0.342, 5.963, 18.239], [1.92, 0.532, 22.392], [1.223, 7.775, 14.699], [5.42, 7.154, 23.877], [3.671, 3.194, 23.495], [5.096, 8.202, 19.143], [5.422, 0.531, 22.392], [5.245, 3.339, 20.352], [1.913, 5.857, 20.264], [7.355, 9.173, 19.153], [3.669, 1.943, 21.908], [10.653, 2.198, 19.825], [5.424, 0.754, 20.29], [1.924, 4.342, 23.929], [3.67, -0.584, 22.106], [8.92, 5.788, 22.409], [1.92, 1.902, 23.862], [10.212, 8.918, 19.05], [4.34, 7.735, 16.388], [8.921, 9.598, 23.926], [10.671, 4.672, 22.116], [7.118, 7.26, 19.686], [10.67, 8.451, 23.504], [5.536, -0.272, 18.44], [3.045, 6.757, 17.654], [5.42, 1.901, 23.864], [10.663, 1.947, 21.911], [6.465, 2.833, 16.917], [5.421, 4.341, 23.927], [1.615, 9.899, 18.57], [10.662, 7.198, 21.923], [8.918, 7.155, 23.884], [10.647, 0.925, 18.253], [7.169, 1.945, 21.909], [1.441, 9.003, 16.757], [8.92, 0.535, 22.394], [7.239, 2.498, 19.944], [5.423, 5.783, 22.405], [7.172, 3.194, 23.497], [5.272, 9.396, 16.684], [0.948, 9.772, 11.72], [3.806, 7.98, 14.52], [8.874, -0.182, 18.463], [3.671, 8.45, 23.501], [7.172, 4.67, 22.114], [1.922, 9.597, 23.923], [0.297, 7.164, 19.825], [5.419, 9.597, 23.924], [1.918, 7.155, 23.876], [8.922, 4.343, 23.93], [2.08, 4.798, 18.028], [3.72, 1.915, 19.669], [7.171, 8.449, 23.503], [1.831, 0.806, 20.29], [1.921, 5.784, 22.406], [7.171, -0.583, 22.109], [3.668, 7.195, 21.92], [8.888, 6.472, 20.268], [3.503, 0.063, 18.588], [2.113, 8.321, 19.714], [4.836, 1.268, 10.512], [9.278, 0.621, 14.444], [0.283, 4.069, 16.769], [9.502, 5.712, 16.631], [1.254, 3.51, 15.903], [6.436, 4.111, 18.59], [5.653, 2.95, 15.158], [4.898, 1.975, 17.92], [8.145, 2.034, 15.864], [7.705, 6.569, 17.815], [9.507, 2.544, 14.158], [2.741, 5.712, 14.044], [9.02, 3.361, 19.72], [5.285, 4.452, 19.451], [4.025, 4.808, 18.863], [8.604, 0.704, 15.634], [0.74, 8.158, 15.929], [6.876, 5.856, 16.939], [3.667, 4.772, 13.747]]}, "run_times": ["melt and quench of 2 cells with the learned potential PET-MAD, 64 runs (165 atoms): 2,003 to 8,393 s each on 4 vCPUs (AMD EPYC, Intel Xeon).", "r²SCAN relaxation, 128 runs (165 atoms): 113 to 844 s each on 16 vCPUs (AMD EPYC, Intel Xeon).", "HSE06 single point, 4 runs (165 atoms): 447 to 680 s each on 16 vCPUs (AMD EPYC, Intel Xeon)."]}